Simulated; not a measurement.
{"series": "Ions by the loss of Cl from AlClX, in the gas", "what_changes": "the ligand X", "about": "These values are gathered from the members' own records, and the series may have further members that aren't given here. A pair of members is compared in the methods that have both. The methods disagree on it if two put it in opposite orders, each by more than any stated margin, and it's otherwise too close to tell if one is within that margin. Signs are counted likewise. A percentage is null where the mean size is within the margin. Agreement between methods doesn't show that they're right.", "quantities": [{"quantity": "the threshold at 0 K of dissociative attachment, with the electron on what is lost, in eV", "methods_and_checks": ["A threshold is the least energy that an electron has to bring for the parts at rest, with no barrier or resonance calculated, and a negative one means that the step gives out energy. Single points in PySCF, in a triple-zeta basis with diffuse functions (quadruple zeta for CCSD(T)), on ωB97X-D3(BJ) structures, with a shared spin–orbit shift and, unless the value is vertical, zero-point energy. A member may never have been made. Each ion has the lowest form that any start reached. Other isomers weren't searched for, and may lie lower. Thresholds of attachment aren't checked against measurements."], "members": [{"member": "e⁻ + AlCpCl → AlCp + Cl⁻ (X = Cp)", "ωB97M-V": -0.93, "PBE0-D3(BJ)": -0.64, "r²SCAN-D4": -0.5, "B2GP-PLYP-D3(BJ)": -0.77, "CCSD(T)": -0.82}, {"member": "e⁻ + AlHCl → AlH + Cl⁻ (X = H)", "ωB97M-V": -0.06, "PBE0-D3(BJ)": 0.25, "r²SCAN-D4": 0.42, "B2GP-PLYP-D3(BJ)": 0.15, "CCSD(T)": 0.07}, {"member": "e⁻ + AlMeCl → AlMe + Cl⁻ (X = Me)", "ωB97M-V": -0.08, "PBE0-D3(BJ)": 0.21, "r²SCAN-D4": 0.37, "B2GP-PLYP-D3(BJ)": 0.11, "CCSD(T)": 0.02}, {"member": "e⁻ + AlEtCl → AlEt + Cl⁻ (X = Et)", "ωB97M-V": -0.01, "PBE0-D3(BJ)": 0.27, "r²SCAN-D4": 0.43, "B2GP-PLYP-D3(BJ)": 0.16, "CCSD(T)": 0.08}, {"member": "e⁻ + Al(nPr)Cl → Al(nPr) + Cl⁻ (X = nPr, propyl)", "ωB97M-V": 0.02, "PBE0-D3(BJ)": 0.3, "r²SCAN-D4": 0.46, "B2GP-PLYP-D3(BJ)": 0.19, "CCSD(T)": 0.11}, {"member": "e⁻ + Al(iPr)Cl → Al(iPr) + Cl⁻ (X = iPr, isopropyl)", "ωB97M-V": 0.02, "PBE0-D3(BJ)": 0.29, "r²SCAN-D4": 0.45, "B2GP-PLYP-D3(BJ)": 0.18, "CCSD(T)": 0.1}, {"member": "e⁻ + Al(CF3)Cl → Al(CF3) + Cl⁻ (X = CF3, trifluoromethyl)", "ωB97M-V": -0.31, "PBE0-D3(BJ)": 0.02, "r²SCAN-D4": 0.2, "B2GP-PLYP-D3(BJ)": -0.11, "CCSD(T)": -0.19}, {"member": "e⁻ + Al(vinyl)Cl → Al(vinyl) + Cl⁻ (X = vinyl, vinyl)", "ωB97M-V": -0.13, "PBE0-D3(BJ)": 0.17, "r²SCAN-D4": 0.33, "B2GP-PLYP-D3(BJ)": 0.07, "CCSD(T)": -0.01}, {"member": "e⁻ + AlPhCl → AlPh + Cl⁻ (X = Ph)", "ωB97M-V": -0.1, "PBE0-D3(BJ)": 0.2, "r²SCAN-D4": 0.37, "B2GP-PLYP-D3(BJ)": 0.09, "CCSD(T)": 0.03}, {"member": "e⁻ + Al(SiH3)Cl → Al(SiH3) + Cl⁻ (X = SiH3, silyl)", "ωB97M-V": 0.12, "PBE0-D3(BJ)": 0.39, "r²SCAN-D4": 0.56, "B2GP-PLYP-D3(BJ)": 0.29, "CCSD(T)": 0.2}, {"member": "e⁻ + Al(SiMe3)Cl → Al(SiMe3) + Cl⁻ (X = SiMe3, trimethylsilyl)", "ωB97M-V": 0.39, "PBE0-D3(BJ)": 0.64, "r²SCAN-D4": 0.8, "B2GP-PLYP-D3(BJ)": 0.52, "CCSD(T)": 0.43}, {"member": "e⁻ + AlFCl → AlF + Cl⁻ (X = F)", "ωB97M-V": -0.87, "PBE0-D3(BJ)": -0.52, "r²SCAN-D4": -0.34, "B2GP-PLYP-D3(BJ)": -0.62, "CCSD(T)": -0.68}, {"member": "e⁻ + AlCl2 → AlCl + Cl⁻ (X = Cl)", "ωB97M-V": -0.74, "PBE0-D3(BJ)": -0.41, "r²SCAN-D4": -0.24, "B2GP-PLYP-D3(BJ)": -0.52, "CCSD(T)": -0.57}, {"member": "e⁻ + AlClBr → AlBr + Cl⁻ (X = Br)", "ωB97M-V": -0.71, "PBE0-D3(BJ)": -0.39, "r²SCAN-D4": -0.22, "B2GP-PLYP-D3(BJ)": -0.5, "CCSD(T)": -0.55}, {"member": "e⁻ + AlClI → AlI + Cl⁻ (X = I)", "ωB97M-V": -0.64, "PBE0-D3(BJ)": -0.33, "r²SCAN-D4": -0.17, "B2GP-PLYP-D3(BJ)": -0.45, "CCSD(T)": -0.49}, {"member": "e⁻ + AlCl(NCO) → Al(NCO) + Cl⁻ (X = NCO, isocyanato)", "ωB97M-V": -0.68, "PBE0-D3(BJ)": -0.35, "r²SCAN-D4": -0.18, "B2GP-PLYP-D3(BJ)": -0.45, "CCSD(T)": -0.51}, {"member": "e⁻ + AlCl(NH2) → Al(NH2) + Cl⁻ (X = NH2, amido)", "ωB97M-V": -0.42, "PBE0-D3(BJ)": -0.1, "r²SCAN-D4": 0.06, "B2GP-PLYP-D3(BJ)": -0.19, "CCSD(T)": -0.26}, {"member": "e⁻ + AlCl(NHMe) → Al(NHMe) + Cl⁻ (X = NHMe, methylamido)", "ωB97M-V": -0.37, "PBE0-D3(BJ)": -0.07, "r²SCAN-D4": 0.09, "B2GP-PLYP-D3(BJ)": -0.15, "CCSD(T)": -0.22}, {"member": "e⁻ + AlCl(NHtBu) → Al(NHtBu) + Cl⁻ (X = NHtBu, tert-butylamido)", "ωB97M-V": -0.38, "PBE0-D3(BJ)": -0.07, "r²SCAN-D4": 0.1, "B2GP-PLYP-D3(BJ)": -0.16, "CCSD(T)": -0.22}, {"member": "e⁻ + AlCl(NMe2) → Al(NMe2) + Cl⁻ (X = NMe2, dimethylamido)", "ωB97M-V": -0.4, "PBE0-D3(BJ)": -0.09, "r²SCAN-D4": 0.06, "B2GP-PLYP-D3(BJ)": -0.18, "CCSD(T)": -0.23}, {"member": "e⁻ + AlCl(NEtMe) → Al(NEtMe) + Cl⁻ (X = NEtMe, ethylmethylamido)", "ωB97M-V": -0.4, "PBE0-D3(BJ)": -0.09, "r²SCAN-D4": 0.07, "B2GP-PLYP-D3(BJ)": -0.18, "CCSD(T)": -0.23}, {"member": "e⁻ + AlCl(NEt2) → Al(NEt2) + Cl⁻ (X = NEt2, diethylamido)", "ωB97M-V": -0.38, "PBE0-D3(BJ)": -0.09, "r²SCAN-D4": 0.08, "B2GP-PLYP-D3(BJ)": -0.15, "CCSD(T)": -0.21}, {"member": "e⁻ + AlCl(NiPr2) → Al(NiPr2) + Cl⁻ (X = NiPr2, diisopropylamido)", "ωB97M-V": -0.4, "PBE0-D3(BJ)": -0.12, "r²SCAN-D4": 0.04, "B2GP-PLYP-D3(BJ)": -0.18, "CCSD(T)": -0.23}, {"member": "e⁻ + AlCl(OH) → Al(OH) + Cl⁻ (X = OH, hydroxo)", "ωB97M-V": -0.75, "PBE0-D3(BJ)": -0.42, "r²SCAN-D4": -0.25, "B2GP-PLYP-D3(BJ)": -0.52, "CCSD(T)": -0.58}, {"member": "e⁻ + AlCl(OMe) → Al(OMe) + Cl⁻ (X = OMe, methoxo)", "ωB97M-V": -0.78, "PBE0-D3(BJ)": -0.45, "r²SCAN-D4": -0.3, "B2GP-PLYP-D3(BJ)": -0.53, "CCSD(T)": -0.59}, {"member": "e⁻ + AlCl(OEt) → Al(OEt) + Cl⁻ (X = OEt, ethoxo)", "ωB97M-V": -0.77, "PBE0-D3(BJ)": -0.44, "r²SCAN-D4": -0.29, "B2GP-PLYP-D3(BJ)": -0.52, "CCSD(T)": -0.58}, {"member": "e⁻ + AlCl(OiPr) → Al(OiPr) + Cl⁻ (X = OiPr, isopropoxo)", "ωB97M-V": -0.77, "PBE0-D3(BJ)": -0.45, "r²SCAN-D4": -0.29, "B2GP-PLYP-D3(BJ)": -0.54, "CCSD(T)": -0.59}, {"member": "e⁻ + AlCl(OtBu) → Al(OtBu) + Cl⁻ (X = OtBu, tert-butoxo)", "ωB97M-V": -0.75, "PBE0-D3(BJ)": -0.43, "r²SCAN-D4": -0.28, "B2GP-PLYP-D3(BJ)": -0.52, "CCSD(T)": -0.58}, {"member": "e⁻ + AlCl(OSiH3) → Al(OSiH3) + Cl⁻ (X = OSiH3, siloxo)", "ωB97M-V": -0.78, "PBE0-D3(BJ)": -0.45, "r²SCAN-D4": -0.29, "B2GP-PLYP-D3(BJ)": -0.55, "CCSD(T)": -0.6}, {"member": "e⁻ + AlCl(OSiMe3) → Al(OSiMe3) + Cl⁻ (X = OSiMe3, trimethylsiloxo)", "ωB97M-V": -0.75, "PBE0-D3(BJ)": -0.43, "r²SCAN-D4": -0.27, "B2GP-PLYP-D3(BJ)": -0.52, "CCSD(T)": -0.58}, {"member": "e⁻ + AlCl(SH) → Al(SH) + Cl⁻ (X = SH, sulfanyl)", "ωB97M-V": -0.42, "PBE0-D3(BJ)": -0.1, "r²SCAN-D4": 0.07, "B2GP-PLYP-D3(BJ)": -0.21, "CCSD(T)": -0.27}, {"member": "e⁻ + AlCl(SMe) → Al(SMe) + Cl⁻ (X = SMe, methanethiolato)", "ωB97M-V": -0.38, "PBE0-D3(BJ)": -0.08, "r²SCAN-D4": 0.09, "B2GP-PLYP-D3(BJ)": -0.17, "CCSD(T)": -0.22}], "agreement": {"margin": 0.05, "all methods": {"on_each_member's_sign": {"agree": 15, "disagree": 13, "too_close_to_tell": 4}, "on_each_pair's_order": {"agree": 397, "disagree": 0, "too_close_to_tell": 99}}, "PBE0-D3(BJ) against ωB97M-V": {"on_each_member's_sign": {"agree": 24, "disagree": 4, "too_close_to_tell": 4}, "on_each_pair's_order": {"agree": 414, "disagree": 0, "too_close_to_tell": 82}, "mean_difference": 0.307, "mean_absolute_difference_as_percent_of_the_mean_size": 66.8, "mean_absolute_difference_in_changes_between_members_as_percent_of_their_mean_size": 6.6}, "r²SCAN-D4 against ωB97M-V": {"on_each_member's_sign": {"agree": 15, "disagree": 13, "too_close_to_tell": 4}, "on_each_pair's_order": {"agree": 410, "disagree": 0, "too_close_to_tell": 86}, "mean_difference": 0.47, "mean_absolute_difference_as_percent_of_the_mean_size": 102.2, "mean_absolute_difference_in_changes_between_members_as_percent_of_their_mean_size": 7.7}, "B2GP-PLYP-D3(BJ) against ωB97M-V": {"on_each_member's_sign": {"agree": 25, "disagree": 4, "too_close_to_tell": 3}, "on_each_pair's_order": {"agree": 406, "disagree": 0, "too_close_to_tell": 90}, "mean_difference": 0.209, "mean_absolute_difference_as_percent_of_the_mean_size": 45.4, "mean_absolute_difference_in_changes_between_members_as_percent_of_their_mean_size": 8.3}, "CCSD(T) against ωB97M-V": {"on_each_member's_sign": {"agree": 25, "disagree": 1, "too_close_to_tell": 6}, "on_each_pair's_order": {"agree": 403, "disagree": 0, "too_close_to_tell": 93}, "mean_difference": 0.145, "mean_absolute_difference_as_percent_of_the_mean_size": 31.5, "mean_absolute_difference_in_changes_between_members_as_percent_of_their_mean_size": 10.9}}}, {"quantity": "the threshold at 0 K of dissociative ionisation, in eV", "methods_and_checks": ["A threshold is the least energy that an electron has to bring for the parts at rest, with no barrier or resonance calculated, and a negative one means that the step gives out energy. Single points in PySCF, in a triple-zeta basis with diffuse functions (quadruple zeta for CCSD(T)), on ωB97X-D3(BJ) structures, with a shared spin–orbit shift and, unless the value is vertical, zero-point energy. A member may never have been made. Each ion has the lowest form that any start reached. Other isomers weren't searched for, and may lie lower. The check that follows covers only the members that are marked as within it. On 16 measured thresholds of dissociative ionisation (of halomethanes, three hydrides and three carbonyls), ωB97M-V is off by a mean of 0.25 eV (2.1%), which passes the limit of 3% that was set beforehand, as do its trends."], "members": [{"member": "e⁻ + AlCpCl → AlCp⁺ + Cl + 2 e⁻ (X = Cp)", "ωB97M-V": 10.34, "PBE0-D3(BJ)": 10.35, "r²SCAN-D4": 10.41, "B2GP-PLYP-D3(BJ)": 10.3, "CCSD(T)": 10.34}, {"member": "e⁻ + AlHCl → AlH⁺ + Cl + 2 e⁻ (X = H)", "ωB97M-V": 11.73, "PBE0-D3(BJ)": 11.89, "r²SCAN-D4": 12.0, "B2GP-PLYP-D3(BJ)": 11.76, "CCSD(T)": 11.88}, {"member": "e⁻ + AlMeCl → AlMe⁺ + Cl + 2 e⁻ (X = Me)", "ωB97M-V": 11.24, "PBE0-D3(BJ)": 11.38, "r²SCAN-D4": 11.5, "B2GP-PLYP-D3(BJ)": 11.29, "CCSD(T)": 11.4}, {"member": "e⁻ + AlEtCl → AlEt⁺ + Cl + 2 e⁻ (X = Et)", "ωB97M-V": 11.0, "PBE0-D3(BJ)": 11.12, "r²SCAN-D4": 11.26, "B2GP-PLYP-D3(BJ)": 11.06, "CCSD(T)": 11.17}, {"member": "e⁻ + Al(nPr)Cl → Al(nPr)⁺ + Cl + 2 e⁻ (X = nPr, propyl)", "ωB97M-V": 10.89, "PBE0-D3(BJ)": 10.99, "r²SCAN-D4": 11.13, "B2GP-PLYP-D3(BJ)": 10.96, "CCSD(T)": 11.07}, {"member": "e⁻ + Al(iPr)Cl → Al(iPr)⁺ + Cl + 2 e⁻ (X = iPr, isopropyl)", "ωB97M-V": 10.74, "PBE0-D3(BJ)": 10.86, "r²SCAN-D4": 11.01, "B2GP-PLYP-D3(BJ)": 10.82, "CCSD(T)": 10.94}, {"member": "e⁻ + Al(CF3)Cl → Al(CF3)⁺ + Cl + 2 e⁻ (X = CF3, trifluoromethyl)", "ωB97M-V": 11.89, "PBE0-D3(BJ)": 12.02, "r²SCAN-D4": 12.18, "B2GP-PLYP-D3(BJ)": 12.03, "CCSD(T)": 12.14}, {"member": "e⁻ + Al(vinyl)Cl → Al(vinyl)⁺ + Cl + 2 e⁻ (X = vinyl, vinyl)", "ωB97M-V": 11.26, "PBE0-D3(BJ)": 11.38, "r²SCAN-D4": 11.5, "B2GP-PLYP-D3(BJ)": 11.31, "CCSD(T)": 11.43}, {"member": "e⁻ + AlPhCl → AlPh⁺ + Cl + 2 e⁻ (X = Ph)", "ωB97M-V": 11.06, "PBE0-D3(BJ)": 11.14, "r²SCAN-D4": 11.26, "B2GP-PLYP-D3(BJ)": 11.09, "CCSD(T)": 11.24}, {"member": "e⁻ + Al(SiH3)Cl → Al(SiH3)⁺ + Cl + 2 e⁻ (X = SiH3, silyl)", "ωB97M-V": 11.04, "PBE0-D3(BJ)": 11.21, "r²SCAN-D4": 11.36, "B2GP-PLYP-D3(BJ)": 11.07, "CCSD(T)": 11.18}, {"member": "e⁻ + Al(SiMe3)Cl → Al(SiMe3)⁺ + Cl + 2 e⁻ (X = SiMe3, trimethylsilyl)", "ωB97M-V": 10.45, "PBE0-D3(BJ)": 10.56, "r²SCAN-D4": 10.7, "B2GP-PLYP-D3(BJ)": 10.47, "CCSD(T)": 10.6}, {"member": "e⁻ + AlFCl → AlF⁺ + Cl + 2 e⁻ (X = F)", "ωB97M-V": 12.47, "PBE0-D3(BJ)": 12.59, "r²SCAN-D4": 12.63, "B2GP-PLYP-D3(BJ)": 12.46, "CCSD(T)": 12.51}, {"member": "e⁻ + AlCl2 → AlCl⁺ + Cl + 2 e⁻ (X = Cl)", "ωB97M-V": 12.13, "PBE0-D3(BJ)": 12.24, "r²SCAN-D4": 12.31, "B2GP-PLYP-D3(BJ)": 12.13, "CCSD(T)": 12.2}, {"member": "e⁻ + AlClBr → AlBr⁺ + Cl + 2 e⁻ (X = Br)", "ωB97M-V": 11.97, "PBE0-D3(BJ)": 12.08, "r²SCAN-D4": 12.15, "B2GP-PLYP-D3(BJ)": 11.96, "CCSD(T)": 12.04}, {"member": "e⁻ + AlClI → AlI⁺ + Cl + 2 e⁻ (X = I)", "ωB97M-V": 11.72, "PBE0-D3(BJ)": 11.82, "r²SCAN-D4": 11.91, "B2GP-PLYP-D3(BJ)": 11.69, "CCSD(T)": 11.77}, {"member": "e⁻ + AlCl(NCO) → Al(NCO)⁺ + Cl + 2 e⁻ (X = NCO, isocyanato)", "ωB97M-V": 12.1, "PBE0-D3(BJ)": 12.19, "r²SCAN-D4": 12.24, "B2GP-PLYP-D3(BJ)": 12.07, "CCSD(T)": 12.15}, {"member": "e⁻ + AlCl(NH2) → Al(NH2)⁺ + Cl + 2 e⁻ (X = NH2, amido)", "ωB97M-V": 11.65, "PBE0-D3(BJ)": 11.76, "r²SCAN-D4": 11.83, "B2GP-PLYP-D3(BJ)": 11.66, "CCSD(T)": 11.74}, {"member": "e⁻ + AlCl(NHtBu) → Al(NHtBu)⁺ + Cl + 2 e⁻ (X = NHtBu, tert-butylamido)", "ωB97M-V": 11.07, "PBE0-D3(BJ)": 11.1, "r²SCAN-D4": 11.18, "B2GP-PLYP-D3(BJ)": 11.11, "CCSD(T)": 11.19}, {"member": "e⁻ + AlCl(NMe2) → Al(NMe2)⁺ + Cl + 2 e⁻ (X = NMe2, dimethylamido)", "ωB97M-V": 10.9, "PBE0-D3(BJ)": 11.13, "r²SCAN-D4": 11.33, "B2GP-PLYP-D3(BJ)": 11.12, "CCSD(T)": 11.2}, {"member": "e⁻ + AlCl(NEtMe) → Al(NEtMe)⁺ + Cl + 2 e⁻ (X = NEtMe, ethylmethylamido)", "ωB97M-V": 10.81, "PBE0-D3(BJ)": 11.03, "r²SCAN-D4": 11.25, "B2GP-PLYP-D3(BJ)": 11.03, "CCSD(T)": 11.11}, {"member": "e⁻ + AlCl(NEt2) → Al(NEt2)⁺ + Cl + 2 e⁻ (X = NEt2, diethylamido)", "ωB97M-V": 10.87, "PBE0-D3(BJ)": 10.9, "r²SCAN-D4": 10.99, "B2GP-PLYP-D3(BJ)": 10.91, "CCSD(T)": 11.01}, {"member": "e⁻ + AlCl(NiPr2) → Al(NiPr2)⁺ + Cl + 2 e⁻ (X = NiPr2, diisopropylamido)", "ωB97M-V": 10.66, "PBE0-D3(BJ)": 10.66, "r²SCAN-D4": 10.75, "B2GP-PLYP-D3(BJ)": 10.69, "CCSD(T)": 10.8}, {"member": "e⁻ + AlCl(OH) → Al(OH)⁺ + Cl + 2 e⁻ (X = OH, hydroxo)", "ωB97M-V": 11.9, "PBE0-D3(BJ)": 11.99, "r²SCAN-D4": 12.03, "B2GP-PLYP-D3(BJ)": 11.85, "CCSD(T)": 11.92}, {"member": "e⁻ + AlCl(OMe) → Al(OMe)⁺ + Cl + 2 e⁻ (X = OMe, methoxo)", "ωB97M-V": 11.65, "PBE0-D3(BJ)": 11.74, "r²SCAN-D4": 11.77, "B2GP-PLYP-D3(BJ)": 11.59, "CCSD(T)": 11.67}, {"member": "e⁻ + AlCl(OEt) → Al(OEt)⁺ + Cl + 2 e⁻ (X = OEt, ethoxo)", "ωB97M-V": 11.56, "PBE0-D3(BJ)": 11.64, "r²SCAN-D4": 11.67, "B2GP-PLYP-D3(BJ)": 11.51, "CCSD(T)": 11.59}, {"member": "e⁻ + AlCl(OiPr) → Al(OiPr)⁺ + Cl + 2 e⁻ (X = OiPr, isopropoxo)", "ωB97M-V": 11.48, "PBE0-D3(BJ)": 11.56, "r²SCAN-D4": 11.59, "B2GP-PLYP-D3(BJ)": 11.42, "CCSD(T)": 11.51}, {"member": "e⁻ + AlCl(OtBu) → Al(OtBu)⁺ + Cl + 2 e⁻ (X = OtBu, tert-butoxo)", "ωB97M-V": 11.44, "PBE0-D3(BJ)": 11.5, "r²SCAN-D4": 11.53, "B2GP-PLYP-D3(BJ)": 11.37, "CCSD(T)": 11.47}, {"member": "e⁻ + AlCl(OSiH3) → Al(OSiH3)⁺ + Cl + 2 e⁻ (X = OSiH3, siloxo)", "ωB97M-V": 11.8, "PBE0-D3(BJ)": 11.89, "r²SCAN-D4": 11.96, "B2GP-PLYP-D3(BJ)": 11.75, "CCSD(T)": 11.84}, {"member": "e⁻ + AlCl(OSiMe3) → Al(OSiMe3)⁺ + Cl + 2 e⁻ (X = OSiMe3, trimethylsiloxo)", "ωB97M-V": 11.48, "PBE0-D3(BJ)": 11.53, "r²SCAN-D4": 11.59, "B2GP-PLYP-D3(BJ)": 11.44, "CCSD(T)": 11.54}, {"member": "e⁻ + AlCl(SH) → Al(SH)⁺ + Cl + 2 e⁻ (X = SH, sulfanyl)", "ωB97M-V": 11.73, "PBE0-D3(BJ)": 11.87, "r²SCAN-D4": 11.97, "B2GP-PLYP-D3(BJ)": 11.76, "CCSD(T)": 11.86}, {"member": "e⁻ + AlCl(SMe) → Al(SMe)⁺ + Cl + 2 e⁻ (X = SMe, methanethiolato)", "ωB97M-V": 11.45, "PBE0-D3(BJ)": 11.55, "r²SCAN-D4": 11.66, "B2GP-PLYP-D3(BJ)": 11.47, "CCSD(T)": 11.59}], "agreement": {"margin": 0.05, "all methods": {"on_each_member's_sign": {"agree": 31, "disagree": 0}, "on_each_pair's_order": {"agree": 419, "disagree": 9, "too_close_to_tell": 37}}, "PBE0-D3(BJ) against ωB97M-V": {"on_each_member's_sign": {"agree": 31, "disagree": 0}, "on_each_pair's_order": {"agree": 435, "disagree": 1, "too_close_to_tell": 29}, "mean_difference": 0.103, "mean_absolute_difference_as_percent_of_the_mean_size": 0.9, "mean_absolute_difference_in_changes_between_members_as_percent_of_their_mean_size": 9.2}, "r²SCAN-D4 against ωB97M-V": {"on_each_member's_sign": {"agree": 31, "disagree": 0}, "on_each_pair's_order": {"agree": 423, "disagree": 7, "too_close_to_tell": 35}, "mean_difference": 0.199, "mean_absolute_difference_as_percent_of_the_mean_size": 1.8, "mean_absolute_difference_in_changes_between_members_as_percent_of_their_mean_size": 16.8}, "B2GP-PLYP-D3(BJ) against ωB97M-V": {"on_each_member's_sign": {"agree": 31, "disagree": 0}, "on_each_pair's_order": {"agree": 429, "disagree": 4, "too_close_to_tell": 32}, "mean_difference": 0.0216, "mean_absolute_difference_as_percent_of_the_mean_size": 0.5, "mean_absolute_difference_in_changes_between_members_as_percent_of_their_mean_size": 12.5}, "CCSD(T) against ωB97M-V": {"on_each_member's_sign": {"agree": 31, "disagree": 0}, "on_each_pair's_order": {"agree": 429, "disagree": 2, "too_close_to_tell": 34}, "mean_difference": 0.117, "mean_absolute_difference_as_percent_of_the_mean_size": 1.0, "mean_absolute_difference_in_changes_between_members_as_percent_of_their_mean_size": 15.0}}}, {"quantity": "the threshold at 0 K of dissociative attachment, with the electron on what remains, in eV", "methods_and_checks": ["A threshold is the least energy that an electron has to bring for the parts at rest, with no barrier or resonance calculated, and a negative one means that the step gives out energy. Single points in PySCF, in a triple-zeta basis with diffuse functions (quadruple zeta for CCSD(T)), on ωB97X-D3(BJ) structures, with a shared spin–orbit shift and, unless the value is vertical, zero-point energy. A member may never have been made. Each ion has the lowest form that any start reached. Other isomers weren't searched for, and may lie lower. Thresholds of attachment aren't checked against measurements."], "members": [{"member": "e⁻ + AlHCl → AlH⁻ + Cl (X = H)", "ωB97M-V": 3.47, "PBE0-D3(BJ)": 3.44, "r²SCAN-D4": 3.57, "B2GP-PLYP-D3(BJ)": 3.54, "CCSD(T)": 3.39}, {"member": "e⁻ + Al(CF3)Cl → Al(CF3)⁻ + Cl (X = CF3, trifluoromethyl)", "ωB97M-V": 2.76, "PBE0-D3(BJ)": 2.77, "r²SCAN-D4": 2.89, "B2GP-PLYP-D3(BJ)": 2.79, "CCSD(T)": 2.65}, {"member": "e⁻ + Al(vinyl)Cl → Al(vinyl)⁻ + Cl (X = vinyl, vinyl)", "ωB97M-V": 3.47, "PBE0-D3(BJ)": 3.41, "r²SCAN-D4": 3.49, "B2GP-PLYP-D3(BJ)": 3.51, "CCSD(T)": 3.38}, {"member": "e⁻ + AlPhCl → AlPh⁻ + Cl (X = Ph)", "ωB97M-V": 3.35, "PBE0-D3(BJ)": 3.3, "r²SCAN-D4": 3.39, "B2GP-PLYP-D3(BJ)": 3.4, "CCSD(T)": 3.27}, {"member": "e⁻ + Al(SiH3)Cl → Al(SiH3)⁻ + Cl (X = SiH3, silyl)", "ωB97M-V": 3.14, "PBE0-D3(BJ)": 3.09, "r²SCAN-D4": 3.19, "B2GP-PLYP-D3(BJ)": 3.18, "CCSD(T)": 3.02}, {"member": "e⁻ + Al(SiMe3)Cl → Al(SiMe3)⁻ + Cl (X = SiMe3, trimethylsilyl)", "ωB97M-V": 3.51, "PBE0-D3(BJ)": 3.48, "r²SCAN-D4": 3.56, "B2GP-PLYP-D3(BJ)": 3.5, "CCSD(T)": 3.32}, {"member": "e⁻ + AlCl2 → AlCl⁻ + Cl (X = Cl)", "ωB97M-V": 2.83, "PBE0-D3(BJ)": 2.84, "r²SCAN-D4": 3.01, "B2GP-PLYP-D3(BJ)": 2.9, "CCSD(T)": 2.81}, {"member": "e⁻ + AlClBr → AlBr⁻ + Cl (X = Br)", "ωB97M-V": 2.74, "PBE0-D3(BJ)": 2.73, "r²SCAN-D4": 2.9, "B2GP-PLYP-D3(BJ)": 2.78, "CCSD(T)": 2.7}, {"member": "e⁻ + AlClI → AlI⁻ + Cl (X = I)", "ωB97M-V": 2.6, "PBE0-D3(BJ)": 2.6, "r²SCAN-D4": 2.76, "B2GP-PLYP-D3(BJ)": 2.65, "CCSD(T)": 2.55}, {"member": "e⁻ + AlCl(NCO) → Al(NCO)⁻ + Cl (X = NCO, isocyanato)", "ωB97M-V": 2.81, "PBE0-D3(BJ)": 2.81, "r²SCAN-D4": 2.99, "B2GP-PLYP-D3(BJ)": 2.87, "CCSD(T)": 2.75}, {"member": "e⁻ + AlCl(SH) → Al(SH)⁻ + Cl (X = SH, sulfanyl)", "ωB97M-V": 3.01, "PBE0-D3(BJ)": 2.99, "r²SCAN-D4": 3.14, "B2GP-PLYP-D3(BJ)": 3.05, "CCSD(T)": 2.94}, {"member": "e⁻ + AlCl(SMe) → Al(SMe)⁻ + Cl (X = SMe, methanethiolato)", "ωB97M-V": 3.0, "PBE0-D3(BJ)": 2.97, "r²SCAN-D4": 3.1, "B2GP-PLYP-D3(BJ)": 3.02, "CCSD(T)": 2.92}], "agreement": {"margin": 0.05, "all methods": {"on_each_member's_sign": {"agree": 12, "disagree": 0}, "on_each_pair's_order": {"agree": 56, "disagree": 1, "too_close_to_tell": 9}}, "PBE0-D3(BJ) against ωB97M-V": {"on_each_member's_sign": {"agree": 12, "disagree": 0}, "on_each_pair's_order": {"agree": 59, "disagree": 0, "too_close_to_tell": 7}, "mean_difference": -0.0217, "mean_absolute_difference_as_percent_of_the_mean_size": 0.8, "mean_absolute_difference_in_changes_between_members_as_percent_of_their_mean_size": 7.5}, "r²SCAN-D4 against ωB97M-V": {"on_each_member's_sign": {"agree": 12, "disagree": 0}, "on_each_pair's_order": {"agree": 58, "disagree": 0, "too_close_to_tell": 8}, "mean_difference": 0.108, "mean_absolute_difference_as_percent_of_the_mean_size": 3.5, "mean_absolute_difference_in_changes_between_members_as_percent_of_their_mean_size": 17.7}, "B2GP-PLYP-D3(BJ) against ωB97M-V": {"on_each_member's_sign": {"agree": 12, "disagree": 0}, "on_each_pair's_order": {"agree": 59, "disagree": 0, "too_close_to_tell": 7}, "mean_difference": 0.0417, "mean_absolute_difference_as_percent_of_the_mean_size": 1.4, "mean_absolute_difference_in_changes_between_members_as_percent_of_their_mean_size": 6.4}, "CCSD(T) against ωB97M-V": {"on_each_member's_sign": {"agree": 12, "disagree": 0}, "on_each_pair's_order": {"agree": 57, "disagree": 0, "too_close_to_tell": 9}, "mean_difference": -0.0825, "mean_absolute_difference_as_percent_of_the_mean_size": 2.7, "mean_absolute_difference_in_changes_between_members_as_percent_of_their_mean_size": 12.7}}}]}